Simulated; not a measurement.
{"material": "amorphous SiO₂/largely crystalline HfO₂ with an oxide layer of 50% Ca and 50% Mg", "family": "dipole layers between amorphous silica and largely crystalline hafnia", "design": {"dopant": "Mg", "codopant": "Ca", "share": 50}, "added_cations_1e14_per_cm2": {"Ca": 3.63, "Mg": 3.63}, "method": "Learned potentials made this structure. NEP89 quenched the two films, and PET-MAD relaxed them, and then, with every mass set to 25 u, melted the middle of the stack at 5000 K, held it at 3200 K for 4.5 ps, cooled it to 1400 K in 9 ps and then to 100 K, and relaxed it. r²SCAN at 500 eV (PAW, Γ point, dipole correction) then relaxed it for up to 12 steps, towards 0.12 eV/Å. Atoms tagged 0 stayed where the potentials put them, and those tagged 2 moved as one body. The undoped stacks' and crystalline oxides' values were calculated beforehand in the DFT code, with the same PAW files. A threshold shift is the vacuum step of a blank, which is the same stack with a layer of HfO₂, less this stack's.", "check_against_measurements": "This method missed its check: for six elements, differences between mean shifts were 0.32 V off, where 0.25 was allowed and predicting no change gives 0.44. That supports a large change's direction, and not its size. The other quantities are unchecked. No measured shift was compared for Ca.", "limits": "There is no silicon channel, gate metal or fixed charge, and the layer was put at the interface by hand. The potentials have no explicit long-range electrostatics. PET-MAD's energies favour large dipoles more than r²SCAN's do, so it probably exaggerates differences between layers. The slab's free faces can set its gap. The melt's height is fixed by an assumed volume for each oxide, which the added thickness mostly repeats.", "note": "This is one small glass. Its step scatters from glass to glass by 0.6 to 1.2 V, depending on the layer, so only the mean of many is a prediction. A state's shares are as the DFT code divides it among the atoms, and another division would give other shares.", "zero_of_the_shifts": "The blank only adds HfO₂ to HfO₂, which should shift nothing, yet its vacuum step lies 0.26 ± 0.05 V from that of the stack with no layer, for an unknown cause. So the zero of these shifts is unsure by about that much, and those from the blank were mostly more negative than the measured ones.", "threshold_shift_of_all_cells_V": {"mean": -0.598, "standard_error": 0.076, "cells": 128, "mean_from_the_stack_with_no_layer": -0.333}, "r2SCAN": {"vacuum_step_hafnia_less_silica_eV": -0.467, "slab_gap_eV": 4.277, "highest_filled_state_shares": {"O": 0.95, "Si": 0.02, "Hf": 0.03, "Ca": 0.0, "Mg": 0.0}, "lowest_empty_state_shares": {"O": 0.4, "Si": 0.0, "Hf": 0.59, "Ca": 0.01, "Mg": 0.0}, "threshold_shift_V": -1.477, "largest_force_left_eV_per_angstrom": 0.104, "dopants": {"Ca": {"effective_coordination_number": 4.83, "oxygen_bond_angstrom": 2.369, "share_of_its_oxygens_on_Si": 0.74, "share_of_its_oxygens_on_Hf": 0.47}, "Mg": {"effective_coordination_number": 4.31, "oxygen_bond_angstrom": 2.03, "share_of_its_oxygens_on_Si": 0.67, "share_of_its_oxygens_on_Hf": 0.53}}, "Si_O_Si_bridges": 38, "oxygens_on_one_Si": 20, "O_O_bonds": 0}, "structure_from_the_learned_potentials": {"cell_angstrom": [10.5, 10.5, 28.0], "elements": "O O O O O Si Si O Si Si Si Si O O O O O O Si O O O Si O Si Si O Si Si O O O O O O Si O O O O Si O O O O Si Si Si O O O Si Si Si O O O O O O O Si O O O Si O O Si Si O O Hf Hf O Hf Hf O Hf O O O O O Hf O O O O Hf O O Hf Hf Hf Hf Hf O Hf O O Hf Hf O O O O O O O O Hf O O Hf O Hf O O O O O Hf O O Hf O O O O O Hf O O O O Hf O Hf O O O Hf O Ca O Ca Ca O Mg O Ca O Mg O O Mg Mg O O", "tags": "1110001010101101001111000100110001011100111010110101001111011100011100002121211222111211111221211111222121112222222222212111111221222111211212221111111111111111", "positions_angstrom": [[7.404, 0.144, 10.179], [1.191, 8.046, 9.414], [5.887, 7.78, 14.384], [3.056, 2.138, 5.188], [9.836, 2.84, 7.481], [6.588, 8.017, 8.438], [6.886, 6.615, 13.876], [6.633, 6.939, 7.234], [2.783, 8.267, 9.22], [5.746, 5.693, 6.746], [4.659, 3.872, 10.907], [9.728, 3.36, 5.927], [9.743, 9.939, 10.29], [4.62, 2.464, 14.727], [7.892, 8.933, 8.283], [7.251, 2.597, 15.088], [4.562, 0.267, 6.356], [6.863, 2.815, 7.421], [6.667, 6.001, 10.904], [0.619, 3.967, 11.818], [6.723, 1.161, 12.612], [6.66, 7.188, 9.795], [1.737, 2.535, 6.022], [1.404, 1.349, 7.098], [3.181, 6.99, 6.601], [0.668, 6.581, 9.822], [0.522, 5.616, 8.43], [4.098, 9.515, 7.222], [0.029, 0.712, 10.972], [3.598, 7.73, 12.842], [2.936, 9.624, 8.374], [5.341, 8.984, 8.111], [10.031, 4.957, 6.052], [1.081, 0.042, 11.91], [1.696, 6.51, 6.2], [0.111, 2.832, 12.926], [3.632, 8.539, 10.527], [3.056, 3.768, 10.688], [3.284, 7.019, 8.236], [5.412, 4.876, 8.107], [5.819, 2.038, 15.703], [0.405, 1.706, 9.645], [5.134, 5.431, 10.909], [1.871, 3.975, 6.79], [5.051, 3.256, 12.321], [6.883, 3.196, 5.826], [2.694, 7.892, 14.217], [2.132, 4.681, 11.704], [3.531, 8.483, 6.1], [2.781, 4.858, 13.114], [0.426, 2.668, 5.066], [4.166, 8.995, 11.976], [5.512, 3.273, 8.221], [0.095, 1.511, 8.054], [7.598, 4.675, 10.803], [9.786, 6.488, 10.582], [1.831, 5.998, 10.788], [7.142, 6.809, 12.24], [6.562, 4.777, 5.697], [8.234, 9.698, 12.744], [9.689, 1.867, 11.872], [8.584, 10.103, 9.148], [9.449, 0.382, 7.956], [4.343, 6.039, 6.021], [8.344, 2.953, 5.219], [7.064, 10.29, 11.783], [5.399, 2.932, 9.775], [5.748, 9.314, 11.771], [0.892, 5.282, 6.892], [4.426, 1.811, 5.979], [4.299, 2.592, 7.402], [5.72, 2.302, 5.131], [7.424, 1.727, 22.504], [0.266, 3.261, 18.733], [2.172, 0.584, 22.923], [0.449, 8.085, 18.641], [3.924, 1.734, 22.503], [5.614, 9.49, 19.368], [9.024, 3.292, 15.97], [2.169, 5.837, 22.931], [0.421, 2.987, 20.925], [9.172, 8.277, 22.872], [8.009, 4.923, 16.812], [9.139, 4.422, 19.354], [3.99, 3.439, 18.416], [5.676, 0.583, 22.926], [3.52, 9.136, 14.868], [6.077, 0.396, 15.326], [3.436, 1.592, 18.353], [7.426, 5.42, 18.673], [9.539, 3.515, 13.935], [0.419, 5.512, 21.116], [3.919, 6.987, 22.501], [2.357, 0.165, 17.588], [9.172, 9.645, 21.394], [5.424, 9.059, 15.785], [7.368, 8.715, 18.67], [5.841, 6.912, 18.727], [1.958, 0.102, 13.836], [7.643, 0.077, 17.843], [9.169, 5.835, 22.934], [0.421, 1.73, 22.504], [5.673, 9.648, 21.398], [5.785, 4.175, 19.255], [5.671, 5.839, 22.93], [2.178, 9.307, 19.257], [9.35, 9.429, 19.235], [2.085, 4.125, 19.162], [7.424, 0.262, 21.106], [5.671, 3.026, 22.878], [9.172, 3.022, 22.886], [2.171, 9.651, 21.395], [2.168, 8.278, 22.867], [0.421, 8.238, 20.914], [7.422, 6.984, 22.503], [0.421, 0.265, 21.108], [9.171, 4.394, 21.411], [7.431, 2.985, 20.925], [5.668, 8.28, 22.873], [8.594, 7.043, 18.574], [3.922, 8.239, 20.915], [0.712, 1.353, 18.308], [1.844, 5.673, 16.813], [3.483, 4.482, 16.84], [0.376, 4.055, 16.816], [9.561, 0.422, 17.426], [5.643, 2.47, 17.227], [7.426, 8.234, 20.916], [3.92, 5.512, 21.118], [2.522, 6.637, 15.208], [3.925, 0.265, 21.11], [5.672, 4.4, 21.408], [2.173, 3.025, 22.878], [1.301, 2.035, 13.589], [2.407, 6.891, 18.352], [8.411, 6.819, 14.437], [0.42, 6.986, 22.5], [6.201, 5.164, 14.054], [4.108, 7.971, 18.886], [9.17, 0.578, 22.924], [4.053, 9.198, 17.318], [7.423, 5.511, 21.117], [2.169, 4.398, 21.407], [3.923, 2.987, 20.921], [9.554, 4.187, 10.021], [0.517, 9.472, 17.219], [9.524, 7.843, 12.597], [7.302, 3.496, 12.869], [0.144, 6.822, 17.064], [7.909, 0.61, 14.276], [7.078, 8.278, 16.704], [6.912, 1.82, 18.975], [8.953, 2.404, 17.819], [4.372, 4.351, 14.059], [1.262, 8.619, 13.818], [3.655, 10.458, 12.608], [8.725, 6.845, 16.382], [4.833, 1.482, 13.028], [2.118, 0.647, 15.724], [9.353, 1.098, 15.559]]}, "structure_after_r2SCAN": {"cell_angstrom": [10.5, 10.5, 28.0], "elements": "O O O O O Si Si O Si Si Si Si O O O O O O Si O O O Si O Si Si O Si Si O O O O O O Si O O O O Si O O O O Si Si Si O O O Si Si Si O O O O O O O Si O O O Si O O Si Si O O Hf Hf O Hf Hf O Hf O O O O O Hf O O O O Hf O O Hf Hf Hf Hf Hf O Hf O O Hf Hf O O O O O O O O Hf O O Hf O Hf O O O O O Hf O O Hf O O O O O Hf O O O O Hf O Hf O O O Hf O Ca O Ca Ca O Mg O Ca O Mg O O Mg Mg O O", "tags": "1110001010101101001111000100110001011100111010110101001111011100011100002121211222111211111221211111222121112222222222212111111221222111211212221111111111111111", "positions_angstrom": [[7.443, 0.113, 10.173], [1.217, 8.012, 9.461], [5.904, 7.66, 14.262], [3.056, 2.138, 5.188], [9.836, 2.84, 7.481], [6.588, 8.017, 8.438], [6.899, 6.466, 13.833], [6.633, 6.939, 7.234], [2.795, 8.26, 9.221], [5.746, 5.693, 6.746], [4.679, 3.815, 10.903], [9.728, 3.36, 5.927], [9.786, 9.871, 10.239], [4.669, 2.26, 14.663], [7.892, 8.933, 8.283], [7.314, 2.379, 15.014], [4.562, 0.267, 6.356], [6.863, 2.815, 7.421], [6.692, 5.925, 10.848], [0.642, 3.849, 11.795], [6.752, 1.053, 12.574], [6.68, 7.156, 9.78], [1.737, 2.535, 6.022], [1.404, 1.349, 7.098], [3.181, 6.99, 6.601], [0.69, 6.543, 9.845], [0.522, 5.616, 8.43], [4.098, 9.515, 7.222], [0.091, 0.613, 10.94], [3.632, 7.595, 12.779], [2.936, 9.624, 8.374], [5.341, 8.984, 8.111], [10.031, 4.957, 6.052], [1.161, -0.087, 11.838], [1.696, 6.51, 6.2], [0.165, 2.691, 12.896], [3.7, 8.48, 10.49], [3.081, 3.693, 10.659], [3.284, 7.019, 8.236], [5.412, 4.876, 8.107], [5.88, 1.814, 15.61], [0.44, 1.659, 9.636], [5.156, 5.371, 10.883], [1.871, 3.975, 6.79], [5.08, 3.185, 12.305], [6.883, 3.196, 5.826], [2.73, 7.728, 14.162], [2.145, 4.575, 11.687], [3.531, 8.483, 6.1], [2.809, 4.726, 13.093], [0.426, 2.668, 5.066], [4.228, 8.877, 11.957], [5.512, 3.273, 8.221], [0.095, 1.511, 8.054], [7.61, 4.594, 10.706], [9.805, 6.435, 10.598], [1.835, 5.902, 10.789], [7.192, 6.662, 12.208], [6.562, 4.777, 5.697], [8.284, 9.582, 12.688], [9.74, 1.725, 11.861], [8.61, 10.08, 9.139], [9.449, 0.382, 7.956], [4.343, 6.039, 6.021], [8.344, 2.953, 5.219], [7.106, 10.191, 11.754], [5.417, 2.89, 9.761], [5.812, 9.193, 11.734], [0.892, 5.282, 6.892], [4.426, 1.811, 5.979], [4.299, 2.592, 7.402], [5.72, 2.302, 5.131], [7.478, 1.365, 22.403], [0.34, 2.924, 18.659], [2.225, 0.222, 22.822], [0.509, 7.772, 18.544], [3.978, 1.372, 22.402], [5.655, 9.161, 19.26], [9.108, 3.014, 15.936], [2.222, 5.475, 22.83], [0.475, 2.625, 20.824], [9.225, 7.915, 22.772], [8.064, 4.607, 16.739], [9.207, 4.096, 19.256], [4.052, 3.14, 18.281], [5.73, 0.221, 22.826], [3.54, 8.993, 14.802], [6.136, 0.182, 15.267], [3.512, 1.287, 18.206], [7.482, 5.086, 18.604], [9.587, 3.353, 13.909], [0.473, 5.15, 21.015], [3.973, 6.625, 22.4], [2.406, -0.148, 17.501], [9.226, 9.283, 21.293], [5.465, 8.86, 15.726], [7.412, 8.394, 18.58], [5.878, 6.571, 18.648], [1.992, -0.061, 13.795], [7.7, -0.251, 17.735], [9.223, 5.473, 22.833], [0.475, 1.368, 22.403], [5.727, 9.286, 21.297], [5.832, 3.845, 19.16], [5.725, 5.477, 22.829], [2.223, 8.975, 19.157], [9.406, 9.098, 19.132], [2.157, 3.792, 19.053], [7.478, -0.1, 21.005], [5.725, 2.663, 22.777], [9.226, 2.66, 22.785], [2.224, 9.289, 21.294], [2.222, 7.916, 22.766], [0.474, 7.876, 20.813], [7.476, 6.622, 22.402], [0.474, -0.097, 21.007], [9.225, 4.032, 21.31], [7.485, 2.623, 20.824], [5.722, 7.918, 22.772], [8.622, 6.721, 18.457], [3.976, 7.877, 20.814], [0.772, 1.015, 18.255], [1.897, 5.391, 16.712], [3.554, 4.208, 16.697], [0.444, 3.749, 16.743], [9.625, 0.106, 17.335], [5.708, 2.21, 17.141], [7.48, 7.872, 20.816], [3.974, 5.149, 21.017], [2.593, 6.475, 15.166], [3.979, -0.097, 21.01], [5.725, 4.037, 21.307], [2.227, 2.663, 22.777], [1.376, 1.901, 13.53], [2.454, 6.558, 18.264], [8.422, 6.643, 14.4], [0.474, 6.624, 22.399], [6.205, 5.028, 14.043], [4.165, 7.639, 18.79], [9.224, 0.216, 22.823], [4.078, 8.878, 17.23], [7.477, 5.149, 21.016], [2.222, 4.036, 21.306], [3.977, 2.625, 20.82], [9.585, 4.151, 9.993], [0.566, 9.146, 17.112], [9.549, 7.698, 12.624], [7.331, 3.394, 12.854], [0.191, 6.502, 16.969], [7.955, 0.446, 14.216], [7.049, 7.972, 16.63], [6.942, 1.472, 18.883], [9.018, 2.075, 17.751], [4.366, 4.189, 14.119], [1.29, 8.447, 13.759], [3.709, 10.332, 12.577], [8.753, 6.537, 16.331], [4.853, 1.379, 12.922], [2.069, 0.452, 15.682], [9.429, 0.825, 15.473]]}, "run_times": ["melt and quench of 2 cells with the learned potential PET-MAD, 64 runs (160 atoms): 2,110 to 10,808 s each on 4 vCPUs (AMD EPYC, Intel Xeon).", "r²SCAN relaxation, 128 runs (160 atoms): 82 to 822 s each on 16 vCPUs (AMD EPYC, Intel Xeon).", "HSE06 single point, 4 runs (160 atoms): 378 to 899 s each on 16 vCPUs (AMD EPYC, Intel Xeon)."]}